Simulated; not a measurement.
{"formula": "Sc3As2", "space_group": "Pnma", "property": "Bader charges", "method": {"name": "r²SCAN, with Bader's analysis of the density", "program": "our DFT code", "known_error": "In our tests on over 100 crystals, our DFT code's and VASP's mean charges of an element differed by 0.01 e in the median, and by about 0.3 e at most, in perchlorates, where our DFT code's match a calculation with all the electrons."}, "notes": ["Sites are numbered by element in the order of the structure's list, and are given only where an element's atoms differ by 0.05 e or more.", "A Bader charge is not an oxidation state: in a salt it's usually smaller, and in an alloy it also counts how the atoms share the space.", "Our own script averages the atoms' charges, and gives any maximum of the density on a bond between two like atoms of a non-metal or metalloid to those atoms.", "Electrons between the atoms, as in an electride, count as an atom's unless the density has a maximum there."], "caution": "The crystal's structure or ground state is in some doubt; see the notes after the results.", "structure": {"cell": {"a": 7.141, "b": 3.878, "c": 14.774}, "sites": [["Sc", "4c", 0.0038, 0.25, 0.1039], ["Sc", "4c", 0.1629, 0.25, 0.7245], ["Sc", "4c", 0.362, 0.25, 0.9309], ["As", "4c", 0.1225, 0.25, 0.2941], ["As", "4c", 0.2539, 0.25, 0.5436]], "relaxed_in": "r²SCAN", "starting_structure": "a calculated one from the Materials Project"}, "values": {"mean_charges_e": {"Sc": 1.36, "As": -2.03}, "charges_of_unlike_sites_e": {"Sc1": 1.41, "Sc2": 1.37, "Sc3": 1.29}, "mean_basin_volumes_Å3": {"Sc": 13.4, "As": 31.1}}, "ground_state": {"method": "r²SCAN", "program": "our DFT code", "energy_above_hull_meV_per_atom": 0, "magnetic_order": "none"}, "notes_on_the_results": {"notes": ["The remaining notes are on the crystal's structure and ground state.", "Learned potentials relaxed some other structures of this formula and put them higher, and DFT didn't calculate them, so one may still be lower."]}, "run_times": {"this_property": ["Our DFT code, r²SCAN single point with Bader charges (20 atoms, 240 k-points): 29 s on 16 vCPUs (AMD EPYC)."]}}